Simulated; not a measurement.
{"formula": "Mg3Pt12Cu", "space_group": "P4/mmm", "property": "relaxed structure and formation energy", "method": {"name": "r²SCAN", "program": "our DFT code", "known_error": "On alloys and other crystals with few anions or none in our tests, it missed measured formation enthalpies by 0.05 eV per atom and volumes by 1.5% on average. Its competing phases and elements may have used any of our builds. Put on one zero, their energies agreed within 0.13 meV per atom in nine of ten, but about one magnetic run in fifty ended in another state."}, "notes": ["A learned potential took the relaxation's first steps, and DFT finished it. No distortion of lower symmetry was looked for, except any that an order of spins or orbitals brings, so the crystal may be unstable against one.", "The values with spin–orbit coupling rest on a further run, with no atom moved. All the others leave it out. In our tests on six compounds, our DFT code and VASP differed by 0.01 eV per atom on average in the coupling's effect on the formation energy.", "The hull is built from a list of measured and predicted phases of these elements, in the same method. Most of those were relaxed by a learned potential and then loosely by DFT, which in a few left the potential's cell as it was.", "In our tests the cohesive energies of 22 transition metals missed by 0.4 eV per atom on average, and a compound carries its elements' errors in proportion.", "The states at the Fermi level are averaged over about 0.1 eV.", "A label such as Mg1 counts that element's sites, in the structure's order.", "The formation energy is relative to hcp Mg, fcc Pt and fcc Cu.", "Our list of phases has no other structure of this formula, so none was compared."], "values": {"formation_energy_eV_per_atom": -0.504, "energy_above_hull_meV_per_atom": 0, "cohesive_energy_eV_per_atom": 5.33, "band_gap_eV": 0.0, "states_at_fermi_level_per_eV_per_atom": 0.84, "unenhanced_sommerfeld_coefficient_mJ_per_K2_per_mol_of_atoms": 1.97, "density_g_per_cm3": 17.16, "volume_Å3_per_atom": 14.99, "magnetic_order": "none", "formation_energy_with_spin_orbit_eV_per_atom": -0.48, "band_gap_with_spin_orbit_eV": 0.0, "states_at_fermi_level_with_spin_orbit_per_eV_per_atom": 0.83, "dimensions_of_bonding": 3, "is_polar": false, "nearest_neighbours_Å": {"Pt–Cu": 2.73, "Pt–Pt": 2.73, "Mg–Pt": 2.77}, "neighbours": {"Mg1 and Mg2": "12 Pt at 2.77 to 2.78 Å [cuboctahedron]", "Pt1, Pt3 and Pt4": "4 Mg at 2.77 to 2.78 Å and 8 Pt at 2.77 to 2.78 Å [cuboctahedron]", "Pt2": "8 Pt at 2.73 Å and 4 Cu at 2.77 Å [cuboctahedron]", "Pt5": "8 Pt (2 at 2.73, 4 at 2.77 and 2 at 2.78 Å), 2 Cu at 2.73 Å and 2 Mg at 2.78 Å [cuboctahedron]", "Cu": "12 Pt (8 at 2.73 and 4 at 2.77 Å) [cuboctahedron]"}, "shortest_distances_of_other_pairs_Å": {"Mg–Cu": 3.89, "Mg–Mg": 3.91, "Cu–Cu": 3.91}, "lowest_mixture_of_other_formulas": [{"formula": "Mg4Pt15Cu", "space_group": "P4/mmm", "share_of_atoms": 0.938, "formation_energy_eV_per_atom": -0.529, "structure_is_by_analogy": true}, {"formula": "Pt3Cu", "space_group": "Cmmm", "share_of_atoms": 0.062, "formation_energy_eV_per_atom": -0.141, "structure_is_from": "Alexandria"}], "energy_above_that_mixture_meV_per_atom": 0}, "structure": {"cell": {"a": 3.913, "c": 15.662}, "sites": [["Mg", "1a", 0, 0, 0], ["Mg", "2g", 0, 0, 0.2519], ["Pt", "1c", 0.5, 0.5, 0], ["Pt", "1d", 0.5, 0.5, 0.5], ["Pt", "2h", 0.5, 0.5, 0.2521], ["Pt", "4i", 0, 0.5, 0.1258], ["Pt", "4i", 0, 0.5, 0.3783], ["Cu", "1b", 0, 0, 0.5]], "relaxed_in": "r²SCAN", "before_relaxation": {"source": "a calculated one from the Alexandria database", "space_group": "P4/mmm", "cell": {"a": 3.947, "c": 15.817}, "sites": [["Mg", "1a", 0, 0, 0], ["Mg", "2g", 0, 0, 0.2518], ["Pt", "1c", 0.5, 0.5, 0], ["Pt", "1d", 0.5, 0.5, 0.5], ["Pt", "2h", 0.5, 0.5, 0.2522], ["Pt", "4i", 0, 0.5, 0.1258], ["Pt", "4i", 0, 0.5, 0.3782], ["Cu", "1b", 0, 0, 0.5]]}}, "notes_on_the_results": {"notes": ["The relaxed crystal is itself among the listed phases, one from Alexandria.", "No lower state came from starting with parallel or opposed spins."]}, "run_times": {"relaxation_and_ground_state": ["The learned potential PET-MAD, first guess at the structure, which DFT may not use (16 atoms): 15 s on 4 vCPUs (AMD EPYC).", "Our DFT code, r²SCAN single point, 2 runs (16 atoms): 20 s (32 k-points, spin-polarised) and 20 s (243 k-points, light settings) on 4 vCPUs (Intel Xeon).", "Our DFT code, r²SCAN single point, 13 runs (16 atoms): from 9 s to 31 s (both of those: 243 k-points, spin-polarised, light settings) on 16 vCPUs, summing to 3.4 min.", "Our DFT code, r²SCAN relaxation (16 atoms, 196 k-points, 4 steps): 12 s on 16 vCPUs (AMD EPYC).", "Our DFT code, r²SCAN single point with band energies (16 atoms, 196 k-points, bands at 111 k-points): 26 s on 16 vCPUs (Intel Xeon).", "Our DFT code, r²SCAN single point with density of states (16 atoms, 98 k-points, 784-point k-mesh for the density of states): 13 s on 16 vCPUs (AMD EPYC).", "Our DFT code, r²SCAN+SOC single point with density of states (16 atoms, 98 k-points, 784-point k-mesh for the density of states): 47 s on 16 vCPUs (AMD EPYC).", "Together these used 84 vCPU-minutes."]}}